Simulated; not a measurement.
{"formula": "RbNiRhS3", "space_group": "P2_1/m", "property": "magnetic ordering temperature, exchange couplings and magnons", "method": {"name": "r²SCAN linear response, with a classical Monte Carlo", "program": "The DFT code and UppASD 6.0.2", "known_error": "On insulators it came within a fifth of the measured ordering temperature for 10 of 16 in our first test, but within a quarter for only 3 of 11 in a second, where it gave 0.5 to 5 times the measured one."}, "notes": ["These values belong to the calculated collinear order, which may well not be the real one, and another order would have others.", "The spins are turned slightly, with all the electrons free to relax, and the energy is mapped on E = −Σ J e·e over pairs of unit vectors, so a positive J favours parallel spins.", "The response is on a k-mesh of 120 points, with 132 empty bands and a smearing of 0.05 eV.", "The model leaves out anisotropy, which can hold a collinear order against a small gain.", "The Curie–Weiss temperature is much rougher than an ordering temperature, and can have the wrong sign where couplings compete.", "A coupling's neighbours are the number of such pairs that an atom of its first site has, on average.", "With the same couplings, quantum spins S would have mean-field and Curie–Weiss temperatures (S + 1)/S times as large as these classical ones.", "For Cr, Mn, Fe and Ni, r²SCAN's couplings are about 1.1 to 1.7 times too strong (judging by Alaei et al., arXiv:2504.15764). Classical spins order too low, which partly hides that in the temperature.", "An element's sites are numbered as they come in the structure.", "The remaining notes are on the crystal's structure and ground state.", "r²SCAN's large moments can open a gap in a chalcogenide or pnictide of Fe, Co or Ni that is really a metal, as FeSe is, though a real gap may also be over twice as wide.", "r²SCAN can choose the wrong magnetic order, or give one to a crystal that really has none."], "caution": "Some of these results are doubtful; see the notes after them.", "structure": {"cell": {"a": 8.309, "b": 3.646, "c": 9.308, "beta": 115.91}, "sites": [["Rb", "2e", 0.2395, 0.25, 0.2602], ["Ni", "2e", 0.09, 0.25, 0.6158], ["Rh", "2e", 0.6777, 0.25, 0.1525], ["S", "2e", 0.1325, 0.25, 0.8642], ["S", "2e", 0.5184, 0.25, 0.8698], ["S", "2e", 0.7922, 0.25, 0.4461]], "relaxed_in": "r²SCAN", "starting_structure": "a calculated one from the Alexandria database"}, "values": {"neel_temperature_K": null, "mean_field_temperature_K": null, "curie_weiss_temperature_K": -918, "model_keeps_the_order": false, "magnon_bandwidth_meV": null, "mean_spins_with_what_they_induce_μB": {"Ni": 1.26}, "chief_couplings": [{"pair": "Ni–Ni", "distance_Å": 2.72, "neighbours": 2, "spins": "opposed", "J_meV": -72.6}, {"pair": "Ni–Ni", "distance_Å": 3.65, "neighbours": 2, "spins": "parallel", "J_meV": -41.5}, {"pair": "Ni–Ni", "distance_Å": 7.29, "neighbours": 2, "spins": "parallel", "J_meV": -3.4}, {"pair": "Ni–Ni", "distance_Å": 7.64, "neighbours": 2, "spins": "opposed", "J_meV": -0.32}, {"pair": "Ni–Ni", "distance_Å": 8.2, "neighbours": 2, "spins": "opposed", "J_meV": -0.03}]}, "ground_state": {"method": "r²SCAN", "program": "dft", "energy_above_hull_meV_per_atom": 50, "magnetic_order": "antiferromagnetic"}, "notes_on_the_results": {"notes": ["With all its spins parallel, the crystal lies 48 meV per spin above this order in r²SCAN, which is far less than in the model. So its spins don't follow the model, and none of these values can be relied on.", "In this calculation it is an insulator, with a gap of 0.26 eV. That is judged on a k-mesh, between whose points so narrow a gap may close. The moments on Rh (0.12 μB) and S3 (0.10 μB) count as induced, and not as spins.", "All of one atom's couplings add up to: Ni +61.4 meV. In such a sum each counts as positive where it favours this order. The model fades them out between 7 and 14 Å, and each sum is of the faded ones, though the chief couplings are given whole. In the model, parallel spins lie 149 meV per spin above this order, with the structure held.", "Cooled in UppASD, the model ends in a spiral or canted state, 29 meV per spin below this order. That gain is 48.9% of the cooled state's energy. In that state the Ni–Ni pairs at 2.72 Å that are opposed in this order have a mean cosine of −0.50, and the Ni–Ni pairs at 3.65 Å that are parallel in this order have a mean cosine of −0.50.", "In a classical Monte Carlo (UppASD) the cooled state orders at 39 K, against 465 K in mean field. Since that state isn't the collinear order that was calculated, neither of its temperatures is given as a value. Couplings from small turns may not hold so far from the calculated order, so they suggest only that turning some spins would lower it. Its couplings of over a twentieth of the strongest join the spins only into chains. The Monte Carlo's figure then rests on what little holds the order together, and on the shape of the sample that was simulated, so it isn't given as a value. Whether and where the real crystal orders would also depend on quantum fluctuations and on the anisotropy, which is left out."]}, "run_times": {"this_property": ["r²SCAN single point (12 atoms, 60 k-points, spin-polarised, light settings): 24 s on 4 vCPUs (Intel Xeon).", "r²SCAN single point with exchange couplings (12 atoms, 120 k-points, spin-polarised): 6.3 min on 16 vCPUs (Intel Xeon).", "UppASD, classical Heisenberg Monte Carlo temperature scan with the model's ground state (2 spins and 82 couplings per cell, supercells of some thousands of spins): 34 s on 16 vCPUs (AMD EPYC).", "Together these used 1.9 vCPU-hours."]}}